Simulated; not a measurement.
{"formula": "V3Fe", "space_group": "P4/mmm", "property": "optical response and colour of a metal", "method": {"name": "r²SCAN", "program": "dft", "known_error": "In our tests on 21 metals, its reflectance near 633 nm missed the measured one by 4 percentage points in the median, but by 19 to 28 in copper, TiN and AuAl₂, and in an earlier test by 38 in VN."}, "notes": ["The spectrum is that of independent particles, without local fields or spin–orbit coupling. The free electrons' damping isn't calculated, but taken as 0.1 eV. The transitions between bands are smeared by 0.1 eV, and their lifetimes, which would smooth peaks and dips, are left out.", "A reflectance is a flat surface's at normal incidence, and the colour is that of its mirror reflection in daylight. They and ε are means over polarisations. The film is free-standing and has that mean ε, and the sunlight is AM1.5G. The sphere is far smaller than the wavelength, and a value for a range is a mean over photon energy. The dip is the lowest clear local minimum from 390 to 750 nm, and its place is only rough.", "These are the figures of the magnetic order that is given, and can change much with that order. The plasma energy and colour can be far off if the moments are false.", "The lowest plasmon is taken as the first energy at which ε₁ rises through zero with an ε₂ under 2, or under 5 if that zero is sharp. The strongest peak of energy loss can lie far higher. Over 8 eV ε₁ often grazes zero, so the plasmon can be many eV wide, and another zero could have counted. Its energy hasn't been tested against measurement.", "The remaining notes are on the crystal's structure and ground state.", "r²SCAN puts the magnetic metals Cr, Fe and Co too low in energy beside many of their compounds, so one that has been made can seem unstable, most of all where that element is among its competing phases.", "r²SCAN can give a metal moments that are too large, or that the real one lacks, and can choose the wrong order."], "caution": "The crystal's structure or ground state is in some doubt; see the notes after the results.", "values": {"unscreened_plasma_energy_of_free_electrons_eV": 5.24, "least_unscreened_plasma_energy_over_polarisations_eV": 4.93, "polarisation_of_plasmon_and_onset": "along c", "lowest_plasmon_eV": 10.77, "interband_onset_eV": null, "reflectance_percent": {"450 nm": 53, "550 nm": 60, "633 nm": 63, "650 nm": 63}, "permittivity_at_633_nm": {"ε1": -3.8, "ε2": 31}, "dip_in_reflectance": {"wavelength_nm": 430, "reflectance_percent": 52}, "interband_ε2": {"0.5 eV": 80, "0.75 eV": 55, "1 eV": 45, "1.25 eV": 41, "1.5 eV": 32, "2 eV": 30, "3 eV": 22, "5 eV": 10}, "plasmonic_quality_−ε1/ε2_at_633_nm": 0.12, "colour_CIELAB": {"L*": 82, "a*": 0, "b*": 6, "C*": 6}, "sunlight_absorbed_by_an_opaque_piece_percent": 36, "daylight_through_a_10_nm_film_percent": 17, "width_of_hyperbolic_range_eV": 0.0, "absorption_of_a_small_sphere_in_water_um2_per_um3": {"400 to 700 nm": 11, "700 to 1350 nm": 3.8}, "mean_interband_ε2_from_800_to_2500_nm": 48}, "structure": {"cell": {"a": 4.141, "c": 2.945}, "sites": [["V", "1a", 0, 0, 0], ["V", "2e", 0, 0.5, 0.5], ["Fe", "1c", 0.5, 0.5, 0]], "relaxed_in": "r²SCAN", "starting_structure": "a calculated one from the Alexandria database"}, "ground_state": {"method": "r²SCAN", "program": "dft", "energy_above_hull_meV_per_atom": 20, "magnetic_order": "ferrimagnetic"}, "notes_on_the_results": {"notes": ["The free electrons' plasma energy is 5.24 eV (4.9 across c and 5.8 along c). The plasmon is given for light polarised along c, where the crystal conducts best. That polarisation's ε₁ first rises through zero at 2.83 eV, but with an ε₂ of 19 that is too damped to count as a plasmon. The lowest zero that is sharp, or has little loss, is the plasmon at 10.77 eV.", "Up to 8 eV, the mean ε₂ of the transitions between bands has local peaks of 27 at 3.2 eV and 4.5 at 7.5 eV. For light polarised along c, the ε₂ of the transitions between bands is already over 1 at 0.3 eV, the lowest energy that is looked at, so no onset is given. A clear window, in which it stays under 1 just above the plasmon, is looked for only where the plasmon lies under 5 eV.", "The absorption of a small sphere of it in water has no strong, clear peak between 0.5 and 5 eV, but rises to 37 μm² per μm³ by 5 eV. The sphere's plasmon needs ε₁ near −3.5 and a small ε₂.", "From 2.57 eV to 2.83 eV, ε₁ is negative for one polarisation and positive for another, and that is the widest of several such stretches. But to count as hyperbolic it has to be larger in size than ε₂ in both, and no such range is 0.05 eV wide. Within that stretch it comes nearest at 2.68 eV, where ε is 1.2 + 21i across c and −1.1 + 19i along c.", "The remaining notes are on the crystal's structure and ground state.", "The crystal lies 20 meV per atom above another structure of this formula, one built by analogy with a form of Mn₃Fe, in space group P4/mmm too but with its atoms arranged differently.", "Another structure of this formula, one from the Materials Project in space group Pm-3n, lies 7 meV per atom below the crystal."]}, "run_times": {"this_property": ["r²SCAN single point with independent-particle optics (4 atoms, 4,096 k-points, 66 bands, k·p interpolation between the k-points, spin-polarised): 4.4 min on 4 vCPUs (Intel Xeon)."]}}